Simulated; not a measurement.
{"formula": "RbKBr2", "space_group": "R-3m", "property": "relaxed structure and formation energy", "method": {"name": "r²SCAN+rVV10", "program": "dft"}, "notes": ["A learned potential took the relaxation's first steps, and DFT finished it. No distortion of lower symmetry was looked for, except any that an order of spins or orbitals brings, so the crystal may be unstable against one.", "The hull is built from a list of measured and predicted phases of these elements, in the same method. Most of those were relaxed by a learned potential and then loosely by DFT, which in a few left the potential's cell as it was.", "The formation energy is relative to bcc Rb, bcc K and solid Br₂.", "The gap of a halide in r²SCAN+rVV10 is typically 25 to 35% too narrow, by our tests."], "values": {"formation_energy_eV_per_atom": -1.978, "energy_above_hull_meV_per_atom": 4, "cohesive_energy_eV_per_atom": 3.16, "band_gap_eV": 4.93, "gap_is_direct": true, "least_direct_gap_eV": 4.93, "density_g_per_cm3": 3.15, "volume_Å3_per_atom": 37.47, "magnetic_order": "none", "dimensions_of_bonding": 3, "is_polar": false, "nearest_neighbours_Å": {"K–Br": 3.29, "Rb–Br": 3.41}, "neighbours": {"Rb": "6 Br at 3.41 Å [RbBr₆ octahedron]", "K": "6 Br at 3.29 Å [KBr₆ octahedron]", "Br": "3 K at 3.29 Å and 3 Rb at 3.41 Å"}, "lowest_mixture_of_other_formulas": [{"formula": "KBr", "space_group": "Fm-3m", "share_of_atoms": 0.5, "formation_energy_eV_per_atom": -1.979, "structure_is_from": "the Materials Project"}, {"formula": "RbBr", "space_group": "Pm-3m", "share_of_atoms": 0.5, "formation_energy_eV_per_atom": -1.985, "structure_is_from": "the Materials Project"}], "energy_above_that_mixture_meV_per_atom": 4}, "structure": {"cell": {"a": 4.726, "c": 23.247}, "sites": [["Rb", "3a", 0, 0, 0], ["K", "3b", 0, 0, 0.5], ["Br", "6c", 0, 0, 0.2457]], "relaxed_in": "r²SCAN+rVV10", "before_relaxation": {"source": "a calculated one from the Alexandria database", "space_group": "R-3m", "cell": {"a": 4.836, "c": 23.76}, "sites": [["Rb", "3a", 0, 0, 0], ["K", "3b", 0, 0, 0.5], ["Br", "6c", 0, 0, 0.2461]]}}, "notes_on_the_results": {"notes": ["The RbBr in the mixture lies 3 meV per atom below its usual form, which is in space group Fm-3m (COD 9009737).", "Learned potentials relaxed some other structures of this formula and put them higher, and DFT didn't calculate them. The nearest is in space group Cmcm, and is estimated to lie about 90 meV per atom higher.", "The relaxed crystal is itself among the listed phases, one from Alexandria.", "No moments survive from a start with parallel spins.", "The band gap is direct, at Γ."], "on_the_method": {"known_error": "On compounds with a large volume per atom in our tests, it missed measured formation enthalpies by 0.06 eV per atom and volumes by 1.7% on average. Its competing phases and elements may have used any of our builds. Put on one zero, their energies agreed within 0.13 meV per atom in nine of ten, but about one magnetic run in fifty ended in another state."}}, "run_times": {"relaxation_and_ground_state": ["The learned potential PET-MAD, first guess at the structure, which DFT may not use (4 atoms): 9 s on 4 vCPUs (AMD EPYC).", "r²SCAN+rVV10 single point (4 atoms, 64 k-points, spin-polarised): 8 s on 4 vCPUs (Intel Xeon).", "r²SCAN+rVV10 relaxation, 2 runs (4 atoms): 7 s (64 k-points, 6 steps) and 8 s (256 k-points, 2 steps) on 4 vCPUs (Intel Xeon).", "r²SCAN+rVV10 single point with band energies, 2 runs (4 atoms, 64 k-points): 5 s (bands at 3 k-points) and 8 s (bands at 48 k-points) on 4 vCPUs (Intel Xeon).", "Together these used 3.0 vCPU-minutes."]}}